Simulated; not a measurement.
{"formula": "Tl2PrScTe4", "space_group": "P2/m", "property": "relaxed structure and formation energy", "method": {"name": "r²SCAN+rVV10", "program": "our DFT code"}, "notes": ["A learned potential took the relaxation's first steps, and DFT finished it. No distortion of lower symmetry was looked for, except any that an order of spins or orbitals brings, so the crystal may be unstable against one.", "The values with spin–orbit coupling rest on a further run, with no atom moved. All the others leave it out. In our tests on six compounds, our DFT code and VASP differed by 0.01 eV per atom on average in the coupling's effect on the formation energy.", "The hull is built from a list of measured and predicted phases of these elements, in the same method. Most of those were relaxed by a learned potential and then loosely by DFT, which in a few left the potential's cell as it was.", "A label such as Tl1 counts that element's sites, in the structure's order.", "Our list of phases has no other structure of this formula, so none was compared.", "Pr is calculated as trivalent, with its 4f electrons held in the core, so their moment and levels are left out. Its PAW file is pslibrary's, regenerated with an added f projector that was set by agreement with VASP.", "Holding 4f in the core leaves false steps in formation energy from one lanthanide to the next. The energy above the hull mostly cancels these steps. A frozen 4f shell overstates the lanthanides' contraction. In our r²SCAN tests against measured cells, insulators' volumes were typically 2% too large with Pr or Nd and 1 to 2% too small with Dy to Tm, against 0.5% too large with Y, La or Lu.", "Without spin–orbit coupling, a narrow gap in r²SCAN+rVV10 of a compound of Sb, Te, Hg or Tl can be too wide as well as too narrow.", "Its values with spin–orbit coupling are our DFT code's without it, plus the changes that VASP finds in r²SCAN, since our DFT code can't add it with our PAW files that hold 4f electrons in the core."], "caution": "Some of these results are doubtful; see the notes after them.", "values": {"formation_energy_eV_per_atom": -1.144, "energy_above_hull_meV_per_atom": 22, "band_gap_eV": 0.27, "gap_is_direct": false, "least_direct_gap_eV": 0.41, "density_g_per_cm3": 6.79, "volume_Å3_per_atom": 33.8, "magnetic_order_without_4f_moments": "none", "formation_energy_with_spin_orbit_eV_per_atom": -1.108, "dimensions_of_bonding": 3, "is_polar": false, "nearest_neighbours_Å": {"Sc–Te": 2.98, "Pr–Te": 3.16, "Tl–Te": 3.35}, "neighbours": {"Tl1": "6 Te at 3.51 Å [TlTe₆ octahedron, angles 77 to 103°]", "Tl2": "6 Te at 3.35 Å [TlTe₆ octahedron, angles 77 to 103°]", "Pr": "6 Te (4 at 3.16 and 2 at 3.17 Å) [PrTe₆ octahedron, angles 85 to 95°]", "Sc": "6 Te (2 at 2.98 and 4 at 3.00 Å) [ScTe₆ octahedron, angles 86 to 94°]", "Te1": "1 Sc at 2.98 Å, 2 Pr at 3.16 Å and 3 Tl (2 at 3.35 and 1 at 3.51 Å)", "Te2": "2 Sc at 3.00 Å, 1 Pr at 3.17 Å and 3 Tl (1 at 3.35 and 2 at 3.51 Å)"}, "lowest_mixture_of_other_formulas": [{"formula": "TlPrTe2", "space_group": "R-3m", "share_of_atoms": 0.5, "formation_energy_eV_per_atom": -1.254, "structure_is_from": "the Materials Project"}, {"formula": "TlScTe2", "space_group": "R-3m", "share_of_atoms": 0.5, "formation_energy_eV_per_atom": -1.079, "structure_is_from": "the Materials Project"}], "energy_above_that_mixture_meV_per_atom": 22}, "structure": {"cell": {"a": 7.642, "b": 4.392, "c": 8.439, "beta": 107.35}, "sites": [["Tl", "1a", 0, 0, 0], ["Tl", "1e", 0.5, 0.5, 0], ["Pr", "1f", 0, 0.5, 0.5], ["Sc", "1g", 0.5, 0, 0.5], ["Te", "2m", 0.2585, 0, 0.7196], ["Te", "2n", 0.2816, 0.5, 0.2906]], "relaxed_in": "r²SCAN+rVV10", "before_relaxation": {"source": "a calculated one from the Alexandria database", "space_group": "P2/m", "cell": {"a": 7.703, "b": 4.434, "c": 8.537, "beta": 107.33}, "sites": [["Tl", "1a", 0, 0, 0], ["Tl", "1e", 0.5, 0.5, 0], ["Pr", "1f", 0, 0.5, 0.5], ["Sc", "1g", 0.5, 0, 0.5], ["Te", "2m", 0.2579, 0, 0.7171], ["Te", "2n", 0.2828, 0.5, 0.2931]]}}, "notes_on_the_results": {"notes": ["With a gap as narrow as this crystal's, r²SCAN+rVV10 can put the wrong valley lowest, as it does in Ge.", "Through its 6 Te, Tl1 shares edges with 6 Tl, 4 Pr and 2 Sc, and corners with 6 Sc. Through its 6 Te, Tl2 shares edges with 6 Tl, 2 Pr and 4 Sc, and corners with 6 Pr. Through its 6 Te, Pr shares edges with 6 Tl, 2 Pr and 4 Sc, and corners with 6 Tl. Through its 6 Te, Sc shares edges with 6 Tl, 4 Pr and 2 Sc, and corners with 6 Tl.", "The formation energy is relative to hcp Tl, double hcp Pr, hcp Sc (ferromagnetic in r²SCAN+rVV10, unlike the real metal; the moments lower that metal by about 40 meV per Sc atom) and trigonal Te.", "No moments survive from a start with parallel spins.", "The band gap is indirect, from the zone-boundary point k = (0, 0, 0.5) to the zone-boundary point k = (0.5, 0.5, 0). The least direct gap lies at the zone-boundary point k = (0, 0, 0.5). The calculation leaves out spin–orbit coupling, which may narrow or close its gap. In our tests on 202 insulators with thallium, it took 0.15 eV off the gap in the median, and up to 1.0. Here k is in the reciprocal axes of the conventional cell.", "In VASP's r²SCAN, the gap with spin–orbit coupling is 0.18 eV, against 0.30 eV without it. Its band edges weren't searched for again with spin–orbit coupling, so its gap with that may be too wide. Its two gaps alone don't show whether spin–orbit coupling has inverted the bands. That doesn't show what the gap in our DFT code's r²SCAN+rVV10 would be with the coupling."], "on_the_method": {"known_error": "On compounds with a large volume per atom in our tests, it missed measured formation enthalpies by 0.06 eV per atom and volumes by 1.7% on average. Its competing phases and elements may have used any of our builds. Put on one zero, their energies agreed within 0.13 meV per atom in nine of ten, but about one magnetic run in fifty ended in another state."}}, "run_times": {"relaxation_and_ground_state": ["The learned potential PET-OMat, first guess at the structure, which DFT may not use (8 atoms): 13 s on 4 vCPUs (AMD EPYC).", "Our DFT code, r²SCAN+rVV10 single point (8 atoms, 36 k-points, spin-polarised): 7 s on 4 vCPUs (AMD EPYC).", "Our DFT code, r²SCAN+rVV10 single point (8 atoms, 192 k-points): 5 s on 16 vCPUs (AMD EPYC).", "Our DFT code, r²SCAN+rVV10 relaxation, 2 runs (8 atoms): 8 s (72 k-points, 6 steps) and 9 s (140 k-points, 4 steps) on 16 vCPUs (AMD EPYC).", "Our DFT code, r²SCAN+rVV10 single point with band energies, 2 runs (8 atoms, 96 k-points): 4 s (bands at 46 k-points) and 8 s (bands at 158 k-points) on 16 vCPUs (AMD EPYC).", "Our DFT code, r²SCAN+rVV10 single point with band energies, 2 runs (8 atoms, 96 k-points): 8 s (bands at 10 k-points) and 10 s (bands at 30 k-points) on 4 vCPUs (AMD EPYC)."]}}